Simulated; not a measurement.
{"formula": "Bi3O2Se3", "space_group": "I4/mmm", "property": "orbital make-up of the electronic states", "method": {"name": "r²SCAN+rVV10, with Löwdin's projections of the states", "program": "our DFT code", "known_error": "In our tests on 61 crystals, our DFT code and VASP agreed within 0.05 eV on a centre and 1 point on a share nine times in ten, but another choice of orbitals often changes a share by 10 to 60% of itself, and typically moves a centre by 0.1 eV, or by 0.3 for an early metal's d and 0.7 for a metal's p."}, "notes": ["Our DFT code projects the states on free atoms' orbitals, made orthogonal by Löwdin's method, and our own script averages over energy, so counts and shares are approximate.", "A shell's centre is the mean energy of the middle 80% of its filled states, over all its element's atoms, and its marks are the means around their 10% and 90% points. Its count includes its share of the bonds, so a formally empty shell has one too.", "What a shell has below the lowest energy that is counted, as in the 2s bands of N, O and F, is left out, so its count can be short.", "Energies are from the valence-band top, and states are counted down to −12 eV, or −17 for Bi 6s. A shell may have gaps between its marks, so its centre is a mean and needn't be a level. Weight in a distant band can pull a mark far out, and the centre too.", "The shares of the highest filled and the lowest empty state are means over any states that are degenerate with them. Those within 0.3 eV can differ, since a flatter band nearby can outweigh that state.", "The rest of the states lies in shells that aren't named, such as most elements' outer s, or in no orbital, as between the atoms.", "These states are calculated without spin–orbit coupling, which would split Bi 6p and Se 4p, and could mix or swap the make-up of the band edges.", "The remaining notes are on the crystal's structure and ground state.", "The ground state's two gaps alone don't show whether spin–orbit coupling has inverted the bands.", "Without spin–orbit coupling, the gap in r²SCAN+rVV10 of a compound of Pb, Bi or Po can be far wider than the real one, as it is in PbTe and Bi₂Te₃.", "With spin–orbit coupling a gap in r²SCAN+rVV10 is usually too narrow, unless the bands are inverted, so it needn't be nearer the real one than the gap without."], "values": {"filled_shells": {"Bi 6s": {"electrons_per_atom": 1.9, "centre_eV": -10.05, "lower_mark_eV": -12.8, "upper_mark_eV": -2.9}, "Bi 6p": {"electrons_per_atom": 1.7, "centre_eV": -4.15, "lower_mark_eV": -6.0, "upper_mark_eV": -2.0}, "O 2p": {"electrons_per_atom": 4.9, "centre_eV": -3.88, "lower_mark_eV": -6.9, "upper_mark_eV": -1.9}, "Se 4p": {"electrons_per_atom": 4.5, "centre_eV": -2.53, "lower_mark_eV": -5.4, "upper_mark_eV": -0.9}}, "shares_within_0.3_eV_of_the_valence_band_top_percent": {"Se 4p": 79, "O 2p": 9, "Bi 6s": 6, "Bi 6p": 4, "the rest": 2}, "shares_within_0.3_eV_of_the_conduction_band_bottom_percent": {"Bi 6p": 63, "Se 4p": 18, "O 2p": 2, "Bi 6s": 2, "the rest": 15}, "shares_of_the_highest_filled_state_percent": {"Se 4p": 97, "Bi 6p": 1, "the rest": 2}, "shares_of_the_lowest_empty_state_percent": {"Bi 6p": 59, "Se 4p": 17, "O 2p": 3, "Bi 6s": 2, "the rest": 19}}, "structure": {"cell": {"a": 4.017, "c": 44.73}, "sites": [["Bi", "4e", 0, 0, 0.0579], ["Bi", "4e", 0, 0, 0.2049], ["Bi", "4e", 0, 0, 0.3869], ["O", "8g", 0, 0.5, 0.0856], ["Se", "4e", 0, 0, 0.146], ["Se", "4e", 0, 0, 0.2825], ["Se", "4e", 0, 0, 0.4738]], "relaxed_in": "r²SCAN+rVV10", "starting_structure": "a calculated one, made by putting other elements into a structure from the Materials Project or the Crystallography Open Database and relaxing it with the learned potential PET-OMat"}, "ground_state": {"method": "r²SCAN+rVV10", "program": "our DFT code", "energy_above_hull_meV_per_atom": 39, "magnetic_order": "none"}, "run_times": {"this_property": ["Our DFT code, r²SCAN+rVV10 single point with density of states (16 atoms, 7×7×7 k-mesh, 14×14×14 k-mesh for the density of states): 53 s on 16 vCPUs (AMD EPYC)."]}}